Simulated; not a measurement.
{"formula": "Ta3Fe", "space_group": "P4/mmm", "property": "relaxed structure and formation energy", "method": {"name": "r²SCAN", "program": "dft", "known_error": "On magnetic metals in our tests, it missed measured formation enthalpies by 0.08 eV per atom and volumes by 2% on average. Its competing phases and elements may have used any of our builds. Put on one zero, their energies agreed within 0.13 meV per atom in nine of ten, but about one magnetic run in fifty ended in another state."}, "notes": ["A learned potential took the relaxation's first steps, and DFT finished it. No distortion of lower symmetry was looked for, except any that an order of spins or orbitals brings, so the crystal may be unstable against one.", "The values with spin–orbit coupling rest on a further run, with no atom moved and the spins started along c. All the others leave it out.", "The hull is built from a list of measured and predicted phases of these elements, in the same method. Most of those were relaxed by a learned potential and then loosely by DFT, which in a few left the potential's cell as it was.", "In our tests the cohesive energies of 22 transition metals missed by 0.4 eV per atom on average, and a compound carries its elements' errors in proportion.", "The states at the Fermi level are averaged over about 0.1 eV.", "A label such as Ta1 counts that element's sites, in the structure's order.", "The formation energy is relative to bcc Ta and ferromagnetic bcc Fe.", "r²SCAN puts the magnetic metals Cr, Fe and Co too low in energy beside many of their compounds, so one that has been made can seem unstable, most of all where that element is among its competing phases. In our tests, the formation energies of CoSb, Co₂P, Zr₂Co, HfCo₂, FeGe, FeSi and Cr₃Si lay about 0.1 to 0.2 eV per atom above measured ones, but those of Pt's alloys with Cr or Fe (CrPt₃, FePt, FePt₃ and Fe₃Pt) lay about as far below.", "r²SCAN can give a metal moments that are too large, or that the real one lacks, and can choose the wrong order."], "values": {"formation_energy_eV_per_atom": -0.008, "energy_above_hull_meV_per_atom": 44, "cohesive_energy_eV_per_atom": 7.14, "band_gap_eV": 0.0, "states_at_fermi_level_per_eV_per_atom": 0.58, "unenhanced_sommerfeld_coefficient_mJ_per_K2_per_mol_of_atoms": 1.36, "density_g_per_cm3": 15.26, "volume_Å3_per_atom": 16.28, "magnetic_order": "antiferromagnetic", "kind_of_order_is_decided_in_this_method": true, "net_moment_μB_per_formula_unit": 0.0, "formation_energy_with_spin_orbit_eV_per_atom": -0.018, "band_gap_with_spin_orbit_eV": 0.0, "states_at_fermi_level_with_spin_orbit_per_eV_per_atom": 0.58, "dimensions_of_bonding": 3, "is_polar": false, "nearest_neighbours_Å": {"Ta–Fe": 2.7, "Ta–Ta": 2.84}, "neighbours": {"Ta1": "12 Ta (8 at 2.84 and 4 at 3.17 Å) and 2 Fe at 3.25 Å", "Ta2": "4 Fe at 2.70 Å and 10 Ta at 2.84 to 3.48 Å", "Fe": "10 Ta (8 at 2.70 and 2 at 3.25 Å) and 4 Fe at 3.17 Å"}, "lowest_mixture_of_other_formulas": [{"formula": "Ta7Fe6", "space_group": "R-3m", "share_of_atoms": 0.542, "formation_energy_eV_per_atom": -0.089, "structure_is_from": "the Materials Project"}, {"formula": "Ta", "space_group": "P-42_1m", "share_of_atoms": 0.458, "formation_energy_eV_per_atom": -0.01, "lies_below_the_elements_reference": true, "structure_is_from": "the Materials Project"}], "energy_above_that_mixture_meV_per_atom": 44}, "structure": {"cell": {"a": 3.167, "c": 6.493}, "sites": [["Ta", "1a", 0, 0, 0], ["Ta", "2h", 0.5, 0.5, 0.268], ["Fe", "1b", 0, 0, 0.5]], "relaxed_in": "r²SCAN", "before_relaxation": {"source": "a calculated one from the Alexandria database", "space_group": "P4/mmm", "cell": {"a": 3.17, "c": 6.515}, "sites": [["Ta", "1a", 0, 0, 0], ["Ta", "2h", 0.5, 0.5, 0.2677], ["Fe", "1b", 0, 0, 0.5]]}}, "notes_on_the_results": {"notes": ["Learned potentials relaxed some other structures of this formula and put them higher, and DFT didn't calculate them, so one may still be lower. The nearest are in space groups Pm-3n and Fm-3m, and are estimated to lie about 45 and 105 meV per atom higher.", "The relaxed crystal is itself among the listed phases, one from Alexandria."]}, "run_times": {"relaxation_and_ground_state": ["The learned potential PET-OMat, first guess at the structure, which DFT may not use (4 atoms): 11 s on 4 vCPUs (AMD EPYC).", "r²SCAN single point, 14 runs: from 6 s (4 atoms, 648 k-points, light settings) to 24 s (8 atoms, 384 k-points, spin-polarised, light settings) on 4 vCPUs, summing to 3.2 min.", "r²SCAN single point, 2 runs (spin-polarised): 15 s (16 atoms, 192 k-points, light settings) and 16 s (8 atoms, 1,734 k-points) on 16 vCPUs (AMD EPYC).", "r²SCAN relaxation (4 atoms, 576 k-points, spin-polarised, 5 steps): 15 s on 4 vCPUs (AMD EPYC).", "r²SCAN relaxation, 3 runs (spin-polarised): from 9 s (8 atoms, 288 k-points, 4 steps) to 16 s (4 atoms, 3,468 k-points, 6 steps) on 16 vCPUs (AMD EPYC), summing to 39 s.", "r²SCAN single point (4 atoms, 576 k-points, spin-polarised, light settings): 18 s on 4 vCPUs (AMD EPYC).", "r²SCAN single point with band energies (8 atoms, 1,734 k-points, bands at 198 k-points, spin-polarised): 26 s on 16 vCPUs (AMD EPYC).", "r²SCAN single point with density of states (8 atoms, 243 k-points, 1,944-point k-mesh for the density of states, spin-polarised): 7 s on 16 vCPUs (AMD EPYC).", "r²SCAN+SOC single point with density of states (8 atoms, 243 k-points, 1,944-point k-mesh for the density of states): 35 s on 16 vCPUs (AMD EPYC).", "Together these used 52 vCPU-minutes."]}}